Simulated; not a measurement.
{"formula": "HfSe2", "space_group": "R-3m", "property": "infrared spectrum", "method": {"name": "r²SCAN+rVV10, from the harmonic vibrations at Γ and the Born charges, with the response to a field in r²SCAN", "program": "dft", "known_error": "In our tests of r²SCAN on 200 measured infrared and Raman lines of 41 crystals, half of the frequencies were within 1.6% and nine in ten within 7%, soft ones worst, but no intensity was compared with a measurement."}, "notes": ["By symmetry, the optical modes are A1g + Eg, seen in Raman spectra alone; and A2u + Eu, seen in infrared spectra alone.", "Only a few kinds of bond are examined in naming a mode's motion, so it may also stretch others.", "The lines are at their harmonic, transverse frequencies. Stability away from Γ wasn't calculated. Intensities are areas, averaged over directions and for a mole of the formula as it's written. A relative one has the largest as 100, and is null where symmetry forbids the line. Brackets give the direction of the field that is absorbed. Only the main shares of the kinetic energy are given.", "The values leave out spin–orbit coupling.", "The remaining notes are on the crystal's structure and ground state.", "With spin–orbit coupling a gap in r²SCAN+rVV10 is usually too narrow, so it needn't be nearer the real one than the gap without."], "caution": "The crystal's structure or ground state is in some doubt; see the notes after the results.", "structure": {"cell": {"a": 3.754, "c": 19.073}, "sites": [["Hf", "3a", 0, 0, 0], ["Se", "6c", 0, 0, 0.2517]], "relaxed_in": "r²SCAN+rVV10", "starting_structure": "a calculated one from the Alexandria database"}, "values": {"infrared_active_lines": 2, "strongest_line_cm-1": 101, "its_intensity_km_per_mol": 1095, "total_intensity_km_per_mol": 1131, "highest_polar_longitudinal_frequency_cm-1": 231, "lines": [{"frequency_cm-1": 101, "symmetry": "Eu (⊥ c)", "relative_intensity": 100, "raman_active": false, "kinetic_energy": "Se 53%, Hf 47%", "motion": "stretches Hf–Se"}, {"frequency_cm-1": 152, "symmetry": "Eg", "relative_intensity": null, "raman_active": true, "kinetic_energy": "Se 100%"}, {"frequency_cm-1": 202, "symmetry": "A1g", "relative_intensity": null, "raman_active": true, "kinetic_energy": "Se 100%"}, {"frequency_cm-1": 221, "symmetry": "A2u (∥ c)", "relative_intensity": 3, "raman_active": false, "kinetic_energy": "Se 53%, Hf 47%", "motion": "stretches Hf–Se"}]}, "ground_state": {"method": "r²SCAN+rVV10", "program": "dft", "energy_above_hull_meV_per_atom": 9, "magnetic_order": "none"}, "notes_on_the_results": {"notes": ["The Born charges, as means over directions and each element's atoms, are 5.16 for Hf and −2.58 for Se. A line's dipole needn't follow from the mean Born charges, since their principal values run from 1.75 to 6.86 for Hf and from −3.43 to −0.87 for Se.", "The remaining notes are on the crystal's structure and ground state.", "The crystal lies 9 meV per atom above another structure of this formula, one from the Materials Project in space group P-3m1.", "At its size, the gap in r²SCAN+rVV10 is typically 20 to 40% too narrow, by our tests, and can be under half the real one."]}, "run_times": {"this_property": ["r²SCAN+rVV10 finite-difference Γ-point phonons with their ground state (3 atoms, 196 k-points): 20 s on 4 vCPUs (AMD EPYC).", "r²SCAN DFPT permittivity and Born charges with their ground state (3 atoms, 196 k-points, 2,646-point k-mesh for the density and further k-points of its own for the field's response): 2.6 min on 4 vCPUs (AMD EPYC).", "Together these used 12 vCPU-minutes."]}}